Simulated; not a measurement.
{"property": "formation energy and charge levels of a defect in a 2D semiconductor or insulator", "host": "monolayer SnSe₂ (1T)", "formula": "SnSe2", "defect": "Bi on a site of Sn", "symbol": "Bi_Sn", "series": ["Atoms on a site of Sn, in monolayer SnSe₂, with what is put in changing", "Monolayers with Bi on the site of a cation, with the host changing"], "method": "Plane-wave PAW DFT in our DFT code, on a free-standing monolayer that repeats only in its plane, with no symmetry and no vibrations. r²SCAN+rVV10 made 55 rough relaxations in a cell of 36 sites at one k-point, from different sites, remade bonds, random moves and net spins, and from the lowest neutral shapes among 120 relaxations in the learned potential PET-MAD and in another. r²SCAN+rVV10 relaxed the lowest few at each charge in the main cell of 108 sites at Γ, and HSE06, which has no dispersion here, relaxed the lowest few of those, and each charge's shape at the next. r²SCAN+rVV10 also tried HSE06's lowest. rev-vdW-DF2 relaxed only r²SCAN+rVV10's lowest, or failing that HSE06's. Each of these three functionals has its own lattice, which is held. Forces were brought under 0.025 eV/Å. The charges from −2 to +2 were tried. The screened hybrid is a single point on HSE06's structure. It is r²SCAN with a share of exact exchange that follows the sheet's calculated screening, from 10% at short range to 100% at long range. Spin–orbit coupling is only in the values that name it, which are single points with any moment along the normal. Each listed charge's lowest state in the main cell was tested by our DFT code's search for lower electronic states. A charged cell is corrected to a lone defect by our own form of the dielectric-slab correction (after Komsa and others, Phys. Rev. X 4, 031044), with r²SCAN+rVV10's static polarisabilities and the far atoms' potentials.", "lab_check_and_known_error": "This kind missed its lab check for levels, sites and ionisation energies, and passed it for the type of doping. The levels were measured by tunnelling in Mo and W dichalcogenides on substrates, while these sheets are free, and are themselves uncertain by 0.1 to 0.35 eV. With spin–orbit shifts added, HSE06's one-electron levels missed 21 measured depths by 0.30 eV on average (14% of the gap, against a mark of 10%), mostly by being shallower, and ordered 87% of clearly different pairs rightly. Its charge transition levels missed 12 by 0.29 eV (15%), the screened hybrid's by 0.27 (14%), and both ordered only 55% rightly. HSE06 had the measured type of doping in 24 of 26 cases, and the site, shape or spin in 10 of 14, some of them measured on thicker crystals, and two hosts' ionisation energies missed by 3% on average. Before doubtful measurements were set aside those were 25 of 29, 10 of 15 and, for three hosts, 6%. No formation energy was checked against a measurement. In r²SCAN+rVV10, and mostly in Mo and W dichalcogenides, a cell about twice as large moved formation energies and levels by 0.02 eV on average (under 1% of the mean energy or gap), though a shallow carrier's can move by 0.2. In that functional VASP repeated 49 formation energies to 0.02 eV on average (0.7% of their mean size), and 99 levels to under 0.01 eV (0.3% of the gap). In 59 cases from across this kind, a search with three times the starts found an HSE06 state that was over 0.1 eV lower (4% of a typical gap) at 10 of 195 charges, by up to 0.85 eV, though at none in a Mo or W dichalcogenide.", "definitions": "A defect counts as named while its guests stay near their sites and no other atom leaves its own by most of a bond. Other defects of the same atoms, such as swaps, weren't searched in full. Charge transition levels are thermodynamic, between the lowest shapes and spins found at each charge, and include the weakly screened energy of charging a sheet in vacuum. Of the band gaps, only the screened hybrid's and G₀W₀'s have that energy too, so a level just beyond another method's edge (a negative depth) can be inside a free sheet's gap. The screened hybrid's depths can be a few tenths of an eV too large, as its gap is mostly wider than G₀W₀'s and lacks spin–orbit coupling. A substrate or a dielectric would narrow the gap, and make donors and acceptors shallower. A carrier spreads over the cell if its mean weight on the outer half of the atoms is over 60% of that on all. A charge that is only such a carrier isn't counted, and a method that doesn't hold a charge has no value for its levels. A defect that is positive at mid-gap acts as a donor, and one that is negative as an acceptor, while a neutral one may still be a deep trap. There two charges are given where a level lies within 0.1 eV, and a neutral defect's spread carrier counts as given up. The screening length is 2π times the in-plane polarisability. One-electron levels are Kohn–Sham eigenvalues above that method's valence band, aligned by the far atoms with no charge correction. They're among the ten bands on either side of the last filled one, less those that spread over the cell. Without spin or spin–orbit coupling each holds two electrons. HSE06's solid reservoirs have r²SCAN+rVV10's cells, which are scaled to its own minimum unless they hold layers, chains or molecules. In a limit that is rich in one of the host's elements, the monolayer sets the other's, and no further compound is considered. A method in which the monolayer is unstable against its elements has no such limits. Heights count from the bent sheet, and nearest atoms are in Å from the defect's middle, with z along the normal. Moments are Hirshfeld's. A small v is a vacancy.", "notes": ["Bi_Sn(+2) ended with another shape in rev-vdW-DF2 than it started with.", "At the charge -2, r²SCAN+rVV10 didn't hold a further electron at the defect."], "host_values": {"lattice_constants_Å": {"HSE06": [3.823], "r²SCAN+rVV10": [3.815], "rev-vdW-DF2": [3.848]}, "bonds_in_HSE06_Å": {"Sn–Se": [2.7]}, "band_gap_eV": {"HSE06": 1.52, "screened hybrid": 2.36, "r²SCAN+rVV10": 1.1, "rev-vdW-DF2": 0.71, "r²SCAN+rVV10 with spin–orbit coupling": 1.08, "G₀W₀ from r²SCAN, on HSE06's structure": 2.19}, "valence_band_from_the_vacuum_eV": {"HSE06": -6.58, "screened hybrid": -7.05, "r²SCAN+rVV10": -6.34, "rev-vdW-DF2": -6.17, "r²SCAN+rVV10 with spin–orbit coupling": -6.29}, "static_screening_length_in_r²SCAN+rVV10_Å": 57.8, "carriers_trapped_by_the_perfect_sheet": {"about": "In the same cells and methods, the sheet with no defect was searched for a pair of holes or of electrons that traps itself, from joined atoms and broken bonds, and in HSE06 for a single carrier, from a few distortions. A positive depth means that they are lower trapped than in the band, and a negative one that the state is metastable. No barrier to trapping was calculated, and none of this was checked against a measurement.", "states": [{"carriers": "two holes", "structure_in_HSE06": "Of the host's atoms, these have drawn together: Se–Se from 3.82 to 2.39 Å. Of the host's atoms, these have drawn apart: Se–Sn from 2.70 to 3.85 Å (×2). The sheet bends by 0.2 Å across the cell.", "transition": "(+2/0)", "above_the_valence_band_eV": {"HSE06": -0.08, "screened hybrid": 0.24, "r²SCAN+rVV10": -0.44}}]}, "formation_energy_eV_per_formula_unit": {"HSE06": -1.22, "r²SCAN+rVV10": -1.11, "rev-vdW-DF2": -0.81}}, "formation_energy_when_neutral_eV": {"from solid Bi (R-3m) and α-Sn": {"HSE06": 1.16, "r²SCAN+rVV10": 1.1, "rev-vdW-DF2": 0.88}, "on the two limits": "They are lower bounds, since a guest's own compounds with the host's elements may form first, which can raise them by several eV.", "Sn-rich, with Bi from solid Bi (R-3m)": {"HSE06": 1.16, "r²SCAN+rVV10": 1.1, "rev-vdW-DF2": 0.88}, "Se-rich, with Bi from solid Bi (R-3m)": {"HSE06": -0.06, "r²SCAN+rVV10": -0.01, "rev-vdW-DF2": 0.07}}, "charge_with_the_Fermi_level_at_mid_gap": {"HSE06": "0 or -1", "screened hybrid": "0 or -1", "r²SCAN+rVV10": "0 or -1", "rev-vdW-DF2": "0 or -1"}, "charges_stable_within_the_gap": {"HSE06": [1, 0, -1], "screened hybrid": [1, 0, -1]}, "charge_transition_levels": [{"transition": "(+2/+1)", "from_the_vacuum_eV": {"HSE06": -7.18, "screened hybrid": -7.24, "r²SCAN+rVV10": -7.08, "rev-vdW-DF2": -6.79, "r²SCAN+rVV10 with spin–orbit coupling": -7.05}, "above_the_valence_band_eV": {"HSE06": -0.6, "screened hybrid": -0.2, "r²SCAN+rVV10": -0.74, "rev-vdW-DF2": -0.61, "r²SCAN+rVV10 with spin–orbit coupling": -0.75}, "below_the_conduction_band_eV": {"HSE06": 2.12, "screened hybrid": 2.56, "r²SCAN+rVV10": 1.85, "rev-vdW-DF2": 1.33, "r²SCAN+rVV10 with spin–orbit coupling": 1.83}, "notes_on_the_results": {"caution": ["In HSE06 and the screened hybrid the perfect sheet's own level for trapped holes is deeper than this one or within 0.2 eV of it, so in this step the defect holds them little better, if at all."]}}, {"transition": "(+1/0)", "from_the_vacuum_eV": {"HSE06": -5.99, "screened hybrid": -6.25, "r²SCAN+rVV10": -6.33, "rev-vdW-DF2": -6.06, "r²SCAN+rVV10 with spin–orbit coupling": -6.31}, "above_the_valence_band_eV": {"HSE06": 0.59, "screened hybrid": 0.8, "r²SCAN+rVV10": 0.01, "rev-vdW-DF2": 0.11, "r²SCAN+rVV10 with spin–orbit coupling": -0.02}, "below_the_conduction_band_eV": {"HSE06": 0.94, "screened hybrid": 1.56, "r²SCAN+rVV10": 1.1, "rev-vdW-DF2": 0.6, "r²SCAN+rVV10 with spin–orbit coupling": 1.09}}, {"transition": "(0/-1)", "from_the_vacuum_eV": {"HSE06": -5.85, "screened hybrid": -5.88, "r²SCAN+rVV10": -5.8, "rev-vdW-DF2": -5.85, "r²SCAN+rVV10 with spin–orbit coupling": -5.77}, "above_the_valence_band_eV": {"HSE06": 0.73, "screened hybrid": 1.17, "r²SCAN+rVV10": 0.54, "rev-vdW-DF2": 0.33, "r²SCAN+rVV10 with spin–orbit coupling": 0.53}, "below_the_conduction_band_eV": {"HSE06": 0.8, "screened hybrid": 1.19, "r²SCAN+rVV10": 0.56, "rev-vdW-DF2": 0.38, "r²SCAN+rVV10 with spin–orbit coupling": 0.55}}], "agreement_of_the_methods": "HSE06, r²SCAN+rVV10 and rev-vdW-DF2 agree on the sign of the formation energy from the elements, and span 0.28 eV, or 24% of the largest. HSE06, screened hybrid, r²SCAN+rVV10 and rev-vdW-DF2 agree on its charge at mid-gap, though a level lies close to there. From the vacuum, the 4 functionals' (+2/+1) levels span 0.45 eV, or 30% of HSE06's gap. From the vacuum, the 4 functionals' (+1/0) levels span 0.34 eV, or 22% of HSE06's gap. From the vacuum, the 4 functionals' (0/-1) levels span 0.08 eV, or 5% of HSE06's gap.", "states": [{"charge": 2, "method": "HSE06", "net_spin_μB": 1, "structure": "One Se lies 0.55 Å beyond the sheet's outer plane of atoms, bridging two atoms, with 1 Se at 2.34 Å and 1 Sn at 2.63 Å. One Bi lies 0.23 Å along the normal and 0.15 Å sideways from a site of Sn, with 5 Se at 2.71, 2.79, 2.81, 2.85 and 2.99 Å. A site of Se is empty, and around it Sn–Sn is 4.07 Å, against 3.82 Å in the perfect sheet. Those two sites are 2.71 Å apart. Of the host's atoms, these have drawn apart: Se–Sn from 2.70 to 3.44 Å. The sheet bends by 0.3 Å across the cell.", "largest_moments_μB": ["Se 0.34", "Se 0.24", "Bi 0.06"], "Bader_charges_e": ["Se -0.30", "Bi +1.11"], "one_electron_levels_in_the_gap_eV": {"HSE06": ["0.43: down, empty, 84% on Se, 9% on Bi, 7% on Sn"], "r²SCAN+rVV10 with spin–orbit coupling": ["0.06: empty"]}, "charge_correction_eV": 2.21, "nearest_atoms": ["Se 1.06 -0.81 -2.15", "Bi -0.47 1.54 -0.30", "Se 3.36 -0.43 -2.03", "Se -0.54 3.65 1.41", "Sn 1.25 -2.02 0.17", "Se -2.49 0.33 1.54", "Se 1.49 0.40 1.36", "Se 1.47 2.83 -1.83", "Se -2.68 2.63 -1.72", "Sn -2.81 -1.97 0.39", "Se 1.28 -4.21 -1.42", "Se -2.47 -3.94 -1.34", "Sn 3.33 1.63 -0.27", "Se -4.39 -0.82 -1.45", "Sn 1.38 4.89 -0.14", "Sn -4.44 1.45 0.03", "Sn -2.50 4.82 -0.05", "Se -0.62 -2.90 1.71"], "next_states_found": [{"higher_by_eV": {"HSE06": 0.02}, "net_spin_μB": 1, "structure": "One Bi lies 0.25 Å along the normal and 0.07 Å sideways from a site of Sn, with 6 Se at 2.78 (×3), 2.85 and 3.00 (×2) Å. Of the host's atoms, these have drawn together: Se–Se from 3.82 to 2.36 Å. Of the host's atoms, these have drawn apart: Se–Sn from 2.70 to 4.02 Å (×2). The sheet bends by 0.3 Å across the cell."}]}, {"charge": 1, "method": "HSE06", "net_spin_μB": 0, "structure": "One Se lies 0.57 Å beyond the sheet's outer plane of atoms, bridging two atoms, with 1 Se at 2.34 Å and 1 Sn at 2.64 Å. One Bi lies 0.34 Å along the normal and 0.11 Å sideways from a site of Sn, with 5 Se at 2.73, 2.81, 2.90, 2.92 and 3.01 Å. A site of Se is empty, and around it Sn–Sn is 4.11 Å, against 3.82 Å in the perfect sheet. Those two sites are 2.71 Å apart. Of the host's atoms, these have drawn apart: Se–Sn from 2.70 to 3.47 Å. The sheet bends by 0.3 Å across the cell.", "Bader_charges_e": ["Se -0.32", "Bi +1.14"], "one_electron_levels_in_the_gap_eV": {"HSE06": ["0.03: filled, 88% on Se, 8% on Sn"], "r²SCAN+rVV10 with spin–orbit coupling": ["0.03 (×2): filled"]}, "charge_correction_eV": 0.57, "nearest_atoms": ["Se 1.16 -0.82 -2.18", "Bi -0.53 1.52 -0.46", "Se 3.45 -0.41 -1.98", "Se -0.62 3.63 1.27", "Sn 1.25 -1.93 0.21", "Se -2.57 0.39 1.45", "Se 1.47 0.43 1.38", "Se 1.51 2.82 -1.87", "Se -2.78 2.70 -1.85", "Sn -2.86 -1.91 0.32", "Se 1.24 -4.17 -1.40", "Se -2.51 -3.91 -1.37", "Sn 3.28 1.64 -0.19", "Se -4.45 -0.80 -1.54", "Sn -4.46 1.52 -0.12", "Sn -2.57 4.82 -0.22", "Sn 1.32 4.89 -0.20", "Se -0.68 -2.84 1.67"], "next_states_found": [{"higher_by_eV": {"HSE06": 0.13}, "net_spin_μB": 0, "structure": "One Bi lies 0.19 Å along the normal and 0.06 Å sideways from a site of Sn, with 6 Se at 2.83 (×2), 2.87, 2.92 and 2.97 (×2) Å. Of the host's atoms, these have drawn together: Se–Se from 3.82 to 2.36 Å. Of the host's atoms, these have drawn apart: Se–Sn from 2.70 to 4.03 Å (×2). The sheet bends by 0.2 Å across the cell."}, {"higher_by_eV": {"HSE06": 0.53}, "net_spin_μB": 0, "structure": "One Bi lies on a site of Sn, with 6 Se at 2.76 Å."}]}, {"charge": 0, "method": "HSE06", "net_spin_μB": 1, "structure": "One Bi lies on a site of Sn, with 6 Se at 2.83 Å.", "largest_moments_μB": ["Se 0.12", "Se 0.12", "Se 0.12", "Se 0.12", "Se 0.12", "Se 0.12", "Bi 0.08"], "Bader_charges_e": ["Bi +1.19"], "one_electron_levels_in_the_gap_eV": {"HSE06": ["0.11: up, filled, 82% on Se, 11% on Bi, 8% on Sn", "0.66: down, empty, 80% on Se, 11% on Bi, 9% on Sn"], "r²SCAN+rVV10 with spin–orbit coupling": ["0.08: filled", "0.31: empty"]}, "nearest_atoms": ["Bi 0.00 0.00 0.00", "Se 2.02 1.17 -1.60", "Se 0.00 -2.32 -1.61", "Se -2.02 1.17 -1.60", "Se 2.02 -1.17 1.61", "Se -2.02 -1.17 1.60", "Se 0.00 2.33 1.61", "Sn 1.93 -3.34 -0.01", "Sn -1.93 -3.34 -0.01", "Sn -1.93 3.34 0.01", "Sn 3.85 0.00 0.00", "Sn 1.93 3.34 0.01", "Sn -3.85 0.00 0.00"], "next_states_found": [{"higher_by_eV": {"HSE06": 0.63}, "net_spin_μB": 1, "structure": "One Se lies 0.56 Å beyond the sheet's outer plane of atoms, bridging two atoms, with 1 Se at 2.34 Å and 1 Sn at 2.65 Å. One Bi lies 0.32 Å along the normal and 0.10 Å sideways from a site of Sn, with 5 Se at 2.73, 2.81, 2.89, 2.92 and 3.01 Å. A site of Se is empty, and around it Sn–Sn is 4.10 Å, against 3.82 Å in the perfect sheet. Those two sites are 2.71 Å apart. Of the host's atoms, these have drawn apart: Se–Sn from 2.70 to 3.46 Å. The sheet bends by 0.3 Å across the cell."}]}, {"charge": -1, "method": "HSE06", "net_spin_μB": 0, "structure": "One Bi lies on a site of Sn, with 6 Se at 2.90 Å.", "Bader_charges_e": ["Bi +1.19"], "one_electron_levels_in_the_gap_eV": {"HSE06": ["0.27: filled, 81% on Se, 10% on Bi, 8% on Sn"], "r²SCAN+rVV10 with spin–orbit coupling": ["0.24 (×2): filled"]}, "charge_correction_eV": 0.55, "nearest_atoms": ["Bi 0.00 0.00 0.01", "Se 0.00 -2.39 -1.62", "Se 2.07 1.20 -1.62", "Se -2.08 1.20 -1.62", "Se 2.08 -1.20 1.62", "Se -2.08 -1.20 1.63", "Se 0.00 2.41 1.63", "Sn -1.92 3.32 0.01", "Sn 1.92 -3.32 0.00", "Sn -3.83 0.00 0.01", "Sn 3.83 0.00 0.00", "Sn 1.91 3.32 0.00", "Sn -1.92 -3.31 0.01"]}], "run_times": ["r²SCAN+rVV10 single point in our DFT code (36 atoms): 18 s on 4 vCPUs (AMD EPYC).", "r²SCAN+rVV10 rough relaxations of the search, up to eight in turn, in our DFT code, 13 runs (36 atoms): 61 to 2,015 s each on 4 vCPUs (AMD EPYC, Intel Xeon).", "relaxations with a learned potential, and not DFT (36 atoms): 8 s on one shared H100.", "relaxations with the learned potential PET-MAD, and not DFT (36 atoms): 59 s on 16 vCPUs (Intel Xeon).", "r²SCAN+rVV10 single point in our DFT code, 6 runs (108 atoms): 45 to 142 s each on 16 vCPUs (AMD EPYC, Intel Xeon).", "r²SCAN+rVV10 relaxation in our DFT code, 8 runs (108 atoms): 196 to 632 s each on 16 vCPUs (AMD EPYC, AMD EPYC 9755, Intel Xeon, Intel Xeon 6975P-C).", "HSE06 single point in our DFT code (108 atoms): 14 s on one H200.", "HSE06 relaxation in our DFT code, 10 runs (108 atoms): 13 to 42 s each on one H100.", "HSE06 search for a lower electronic state in our DFT code, 5 runs (108 atoms): 35 to 41 s each on one H100.", "r²SCAN+rVV10 search for a lower electronic state in our DFT code, 6 runs (108 atoms): 155 to 809 s each on 16 vCPUs (AMD EPYC, Intel Xeon).", "screened hybrid single point in our DFT code (108 atoms): 36 s on one H200.", "screened hybrid single point with a search for a lower electronic state in our DFT code, 4 runs (108 atoms): 50 to 130 s each on one H100.", "rev-vdW-DF2 single point in our DFT code (108 atoms): 47 s on 16 vCPUs (AMD EPYC).", "rev-vdW-DF2 relaxation with a search for a lower electronic state in our DFT code, 4 runs (108 atoms): 184 to 2,151 s each on 16 vCPUs (Intel Xeon).", "r²SCAN+rVV10 spin–orbit single point in our DFT code (108 atoms): 14 s on one H200.", "r²SCAN+rVV10 spin–orbit single point with a search for a lower electronic state in our DFT code, 4 runs (108 atoms): 14 to 38 s each on one H100."]}